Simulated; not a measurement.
{"formula": "Ba3In2P4", "space_group": "C2/c", "property": "vacancy", "of": {"defect": "P vacancy", "site": ["P", "8f", 0.1581, 0.0854, 0.568], "charge": 0}, "method": {"name": "r²SCAN+rVV10 supercell, relaxed in a fixed cell", "program": "dft", "known_error": "In 25 pure metals the vacancy's energy was 0.3 eV from the measured one on average and up to 1.1 eV off, and five vacancies other than O's in compounds with a gap were 0.2 to 1.1 eV too low; no alloy or metallic compound was checked, and of magnetic compounds only two oxides, whose O vacancies were 0.3 and 0.9 eV too high."}, "notes": ["It is in a supercell of 72 atoms that repeats every 13.0 Å.", "In the compound the chemical potential of P is at most its element's, and wherever it is lower, the vacancy costs less by as much.", "Only the neutral defect was calculated, though in a crystal with a gap a charged one may cost less.", "An element's sites are numbered in the order in which the structure lists them.", "The remaining notes are on the crystal's structure and ground state.", "The gap in r²SCAN+rVV10 is typically 20 to 30% too narrow, by our tests."], "caution": "The crystal's structure or ground state is in some doubt; see the notes after the results.", "structure": {"cell": {"a": 14.012, "b": 10.871, "c": 7.07, "beta": 90.14}, "sites": [["Ba", "4e", 0, 0.0989, 0.25], ["Ba", "8f", 0.1225, 0.3705, 0.5438], ["In", "8f", 0.2037, 0.1224, 0.9158], ["P", "8f", 0.1162, 0.3253, 0.027], ["P", "8f", 0.1581, 0.0854, 0.568]], "relaxed_in": "r²SCAN+rVV10", "starting_structure": "a calculated one from the Materials Project"}, "values": {"formation_energy_with_its_atom_put_in_its_element_eV": 2.17, "the_same_with_no_atom_moved_eV": 2.48, "element_as": "black P (space group Cmce; measured enthalpies usually start from red P or else from white P, which lies higher)", "change_of_net_moment_muB": 1.0}, "ground_state": {"method": "r²SCAN+rVV10", "program": "dft", "energy_above_hull_meV_per_atom": 0, "magnetic_order": "none"}, "notes_on_the_results": {"notes": ["Of the sites that DFT relaxed, the cheapest is P2.", "Relaxing moves the nearest atoms: 2 In by 0.20 to 0.36 Å inwards.", "The crystal's gap in r²SCAN+rVV10 is 1.48 eV, and the vacancy leaves 1.0 electrons in it, about 0.6 eV above the valence band, and 1.0 empty states in it, about 1.0 eV above the valence band.", "A learned potential (PET-OMat) gave DFT its first guesses, and found no other low minimum by pushing the atoms around this vacancy. From the undistorted crystal, DFT reached the same energy. Also relaxed: P1, 0.50 eV higher (its largest move is In's 0.33 Å and its highest filled level lies about 0.9 eV above the valence band).", "The remaining notes are on the crystal's structure and ground state.", "Learned potentials relaxed some other structures of this formula and put them higher, and DFT didn't calculate them, so one may still be lower."]}, "run_times": {"this_property": ["The learned potential PET-OMat, relaxations of a supercell with a vacancy (71 atoms, 2 defect positions): 43 s on 16 vCPUs (Intel Xeon).", "r²SCAN+rVV10 relaxation in a fixed cell, 9 runs (3 k-points): from 35 s (72 atoms, 5 steps) to 61 s (71 atoms, 7 steps) on 16 vCPUs (AMD EPYC), summing to 7.3 min.", "r²SCAN+rVV10 single point, 11 runs (71 atoms, spin-polarised): from 29 s (3 k-points) to 61 s (8 k-points) on 16 vCPUs (AMD EPYC), summing to 6.8 min.", "r²SCAN+rVV10 single point, 2 runs (18 atoms): 12 s (12 k-points) and 18 s (32 k-points) on 4 vCPUs (AMD EPYC).", "Together these used 4.0 vCPU-hours.", "Its runs, timed or not, include those on the perfect crystal, but not any shared ones behind its element's energy."]}}